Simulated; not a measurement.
{"formula": "Mg3BiSb", "space_group": "P3m1", "property": "spin–orbit splittings at the band edges", "method": {"name": "r²SCAN with spin–orbit coupling", "program": "dft", "known_error": "In our tests on 11 semiconductors with no atom heavier than tellurium, r²SCAN's split-off energies were typically 5% under the measured ones (in Carrier and Wei, arXiv:cond-mat/0403409), while its gaps are usually too narrow, and its spin splittings have had only one test against measurement (Sakano et al., arXiv:1205.3005)."}, "notes": ["The bands, and so the gap, were made self-consistent with spin–orbit coupling, with no atom moved.", "Coordinates of k are in the reciprocal axes of the conventional cell.", "The remaining notes are on the crystal's structure and ground state.", "The ground state's two gaps alone don't show whether spin–orbit coupling has inverted the bands.", "Without spin–orbit coupling, the gap in r²SCAN+rVV10 of a compound of Pb, Bi or Po can be far wider than the real one, as it is in PbTe and Bi₂Te₃.", "With spin–orbit coupling a gap in r²SCAN+rVV10 is usually too narrow, unless the bands are inverted, so it needn't be nearer the real one than the gap without."], "caution": "Some of these results are doubtful; see the notes after them.", "structure": {"cell": {"a": 4.599, "c": 7.295}, "sites": [["Mg", "1a", 0, 0, 0], ["Mg", "1b", "1/3", "2/3", 0.2624], ["Mg", "1c", "2/3", "1/3", 0.6403], ["Bi", "1a", 0, 0, 0.412], ["Sb", "1b", "1/3", "2/3", 0.8627]], "relaxed_in": "r²SCAN+rVV10", "starting_structure": "a calculated one from the Materials Project"}, "values": {"r²SCAN_gap_without_the_coupling_eV": 0.44, "r²SCAN_gap_with_the_coupling_eV": 0.1, "valence_top_at": "near k = (0.02, 0, 0)", "conduction_bottom_at": "near k = (0.42, 0, 0.34)", "valence_spin_splitting_meV": 38, "valence_spin_splitting_coefficient_α_eV_Å": 0.83, "conduction_spin_splitting_meV": 2}, "ground_state": {"method": "r²SCAN+rVV10", "program": "dft", "energy_above_hull_meV_per_atom": 6, "magnetic_order": "none"}, "notes_on_the_results": {"notes": ["In so narrow a gap the coupling may have inverted the bands, which this calculation doesn't check.", "Without the coupling, the valence edge at Γ has three levels within 317 meV. With it, the second pair of levels there lies 136 meV lower than the first, and the third 1.28 eV lower. The closest fit to one threefold level has a split-off energy of 1.19 eV. That doesn't count as a value, since levels so far apart may be unrelated, and fit by chance.", "Without the coupling, the conduction edge isn't a threefold level that lies clear of the other bands, so it gets no split-off energy.", "Spins at the valence edge: the band's two branches lie 38 meV apart. The edge lies 0.033 Å⁻¹ from Γ, where time reversal makes them meet, and 13 meV higher than the band there. Near Γ they part by 2αk, with a linear coefficient α of 0.83 eV Å across [0 0 1] and next to nothing along it. The spins circle round the point at right angles to k, in Rashba's pattern. Their component along any one axis makes up at most 50% of their squared length, with each direction of k weighted by its splitting squared. Rashba's pattern makes up 100% of the spins' squared length, with the same weights.", "Spins at the conduction edge: the band's two branches lie 2.0 meV apart. The edge lies 0.186 Å⁻¹ from L, where time reversal makes them meet, and 361 meV lower than the band there. That is more than the splitting, so the edge has been moved by something else, and no linear coefficient describes it. Close to L the band's branches part by 2αk, with α of 0.53 eV Å along [0 1 0], 0.22 roughly along [2 1 0], and next to nothing at right angles to both, which doesn't count as the edge's."]}, "run_times": {"this_property": ["r²SCAN single point, 2 runs (5 atoms): 6 s (100 k-points) and 8 s (320 k-points) on 4 vCPUs (AMD EPYC).", "r²SCAN single point with band energies, 3 runs (5 atoms, 240 k-points): from 22 s (bands at 12 k-points) to 51 s (bands at 118 k-points) on 4 vCPUs (AMD EPYC), summing to 1.7 min.", "r²SCAN+SOC single point with band energies (5 atoms, 144 k-points, with a search for the band edges over many further k-points): 10 s on 16 vCPUs (AMD EPYC).", "Together these used 10 vCPU-minutes."]}}